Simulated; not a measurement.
{"formula": "Zr7As4", "space_group": "C2/m", "property": "phonon-limited electrical resistivity", "method": {"name": "Harmonic phonons and their coupling to the electrons by linear response in PBEsol, without spin–orbit coupling, and then the Boltzmann equation, whose result our own script scales to the converged plasma energy", "program": "dft", "known_error": "In our tests on 16 compounds, which were without spin–orbit coupling, it gave 0.45 to 1.6 times the measured resistivities, and typically 0.75 times."}, "notes": ["The mesh of phonons stands for a supercell 12 Å wide. The electrons' smearing of 0.4 eV, with which the phonons were calculated, can hide a weak charge-density wave. For the sums over the Fermi surface, the phonons and their coupling were interpolated onto a much denser mesh.", "The resistivity that is given without an axis is the inverse of the conductivity's mean over directions, the mean free path is a mean too, and the plasma energy a root mean square.", "In our tests on 19 superconductors, which were without spin–orbit coupling, λ in PBEsol missed the value inferred from experiment by a factor of 1.4 on average.", "It's in PBEsol since the DFT code's linear response in r²SCAN, as we've set it up, could have outlasted the time that we give a run."], "caution": "Some of these results are doubtful; see the notes after them.", "values": {"resistivity_300K_microohm_cm": 120, "principal_resistivity_300K_microohm_cm": [74, 140, 190], "directions_of_principal_resistivity": ["along b", "at 11° to c", "at 3° to a"], "resistivity_rise_300K_percent_per_K": 0.36, "resistivity_77K_microohm_cm": 18, "resistivity_of_8nm_wire_along_best_of_three_axes_300K_microohm_cm": 92, "current_weighted_mean_free_path_300K_nm": 2.6, "drude_lifetime_300K_fs": 9.8, "electronic_thermal_conductivity_by_wiedemann_franz_300K_W_per_m_K": 6.3, "plasma_energy_eV": 2.1, "principal_plasma_energy_eV": [1.6, 1.9, 2.6], "directions_of_principal_plasma_energy": ["at 3° to a", "at 11° to c", "along b"], "root_mean_square_fermi_speed_1e6_m_per_s": 0.21, "states_of_both_spins_at_fermi_level_per_eV_per_atom": 0.73, "electron_phonon_coupling_lambda": 0.45, "transport_electron_phonon_coupling": 0.46, "phonon_energy_below_which_half_of_the_transport_coupling_lies_meV": 17, "phonon_energy_below_which_half_of_the_resistivity_at_77K_lies_meV": 14}, "structure": {"cell": {"a": 16.261, "b": 3.703, "c": 15.118, "beta": 104.88}, "sites": [["Zr", "2a", 0, 0, 0], ["Zr", "2d", 0, 0.5, 0.5], ["Zr", "4i", 0.0031, 0, 0.6642], ["Zr", "4i", 0.1793, 0, 0.5435], ["Zr", "4i", 0.1953, 0, 0.3082], ["Zr", "4i", 0.2056, 0, 0.7962], ["Zr", "4i", 0.3384, 0, 0.0325], ["Zr", "4i", 0.4299, 0, 0.8336], ["As", "4i", 0.062, 0, 0.8503], ["As", "4i", 0.1781, 0, 0.1088], ["As", "4i", 0.3698, 0, 0.34], ["As", "4i", 0.3729, 0, 0.6002]], "relaxed_in": "r²SCAN", "starting_structure": "a calculated one from the Materials Project"}, "ground_state": {"method": "r²SCAN", "program": "dft", "energy_above_hull_meV_per_atom": 0, "magnetic_order": "none"}, "notes_on_the_results": {"notes": ["The values aren't for the structure given, but for the one to which it relaxes again in PBEsol, where its volume is 3.0% smaller.", "In μΩ cm, the resistivity is 1207 times the transport coupling, λ_tr, over the square of the plasma energy in eV, times 0.96 for how fully 300 K excites the phonons, and times 0.95 for the rest: the current favours the states that scatter least, and the bands change within kT of the Fermi level. The rise with temperature and the value at 77 K are by Ziman's formula, which at 77 K lay 10 to 80% above the full Boltzmann equation in our tests.", "The mean free path is so short that a real crystal's resistivity would begin to saturate, below the value given. The wire is a square one along b, the best of three directions at right angles, whose walls scatter every electron diffusely. Wires in other directions may differ: in our two tests on cubic metals, they gave up to 7% more in NiAl, and about twice as much in ReO₃.", "The mean free path isn't scaled to the converged plasma energy, and its convergence with the mesh for the Fermi surface wasn't checked. With an eighth of the points on the mesh for the Fermi surface, the resistivity comes out within 1%, and the wire's differs by 1%. The full mesh's density of states is within 3% of the converged one. The phonons' own mesh wasn't refined. The phonons were calculated directly at none of the wavevectors that would double the primitive cell, so an instability there could be missed."]}, "run_times": {"this_property": ["PBEsol single point (22 atoms, 24 k-points): 13 s on 4 vCPUs (AMD EPYC).", "PBEsol single point (22 atoms, 225 k-points): 19 s on 16 vCPUs (AMD EPYC).", "PBEsol relaxation (22 atoms, 90 k-points, 6 steps): 21 s on 16 vCPUs (AMD EPYC).", "PBEsol DFPT electron–phonon coupling with its ground state, Boltzmann resistivity and Eliashberg equations (22 atoms, 135 k-points, 5-point q-mesh, 2,560-point fine k- and q-mesh): 2.1 h on 60 vCPUs (Intel Xeon).", "Together these used 128 vCPU-hours."]}}